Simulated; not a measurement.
{"formula": "YAgOS", "space_group": "R-3m", "property": "orbital make-up of the electronic states", "method": {"name": "r²SCAN, with Löwdin's projections of the states", "program": "our DFT code", "known_error": "In our tests on 61 crystals, our DFT code and VASP agreed within 0.05 eV on a centre and 1 point on a share nine times in ten, but another choice of orbitals often changes a share by 10 to 60% of itself, and typically moves a centre by 0.1 eV, or by 0.3 for an early metal's d and 0.7 for a metal's p."}, "notes": ["Our DFT code projects the states on free atoms' orbitals, made orthogonal by Löwdin's method, and our own script averages over energy, so counts and shares are approximate.", "A shell's centre is the mean energy of the middle 80% of its filled states, over all its element's atoms, and its marks are the means around their 10% and 90% points. Its count includes its share of the bonds, so a formally empty shell has one too.", "What a shell has below the lowest energy that is counted, as in the 2s bands of N, O and F, is left out, so its count can be short.", "Energies are from the valence-band top, and states are counted down to −12 eV. A shell may have gaps between its marks, so its centre is a mean and needn't be a level. Weight in a distant band can pull a mark far out, and the centre too.", "The shares of the highest filled and the lowest empty state are means over any states that are degenerate with them. Those within 0.3 eV can differ, since a flatter band nearby can outweigh that state.", "The d shell of Y is wide enough to take in part of the neighbours' states, so its weight in the filled states can be too high.", "The remaining notes are on the crystal's structure and ground state.", "r²SCAN puts Cu's and Ag's filled d levels too high, so such a compound's gap is typically 0.6 to 1.1 eV too narrow, and can close."], "caution": "Some of these results are doubtful; see the notes after them.", "values": {"filled_shells": {"Ag 4d": {"electrons_per_atom": 9.8, "centre_eV": -3.45, "lower_mark_eV": -4.8, "upper_mark_eV": -1.4}, "Y 4d": {"electrons_per_atom": 1.3, "centre_eV": -3.49, "lower_mark_eV": -4.7, "upper_mark_eV": -1.3}, "O 2p": {"electrons_per_atom": 4.9, "centre_eV": -3.22, "lower_mark_eV": -4.3, "upper_mark_eV": -2.0}, "S 3p": {"electrons_per_atom": 4.9, "centre_eV": -2.64, "lower_mark_eV": -4.9, "upper_mark_eV": -0.4}}, "shares_within_0.3_eV_of_the_valence_band_top_percent": {"S 3p": 64, "Ag 4d": 24, "O 2p": 5, "Y 4d": 4, "the rest": 2}, "shares_within_0.3_eV_of_the_conduction_band_bottom_percent": {"S 3p": 21, "Y 4d": 4, "O 2p": 3, "the rest": 72}, "shares_of_the_highest_filled_state_percent": {"S 3p": 65, "Ag 4d": 27, "O 2p": 5, "Y 4d": 2, "the rest": 1}, "shares_of_the_lowest_empty_state_percent": {"S 3p": 18, "Y 4d": 3, "O 2p": 2, "the rest": 78}}, "structure": {"cell": {"a": 3.907, "c": 31.575}, "sites": [["Ag", "6c", 0, 0, 0.1931], ["Y", "6c", 0, 0, 0.3775], ["O", "6c", 0, 0, 0.3067], ["S", "6c", 0, 0, 0.1013]], "relaxed_in": "r²SCAN", "starting_structure": "a calculated one from the Alexandria database"}, "ground_state": {"method": "r²SCAN", "program": "our DFT code", "energy_above_hull_meV_per_atom": 69, "magnetic_order": "none"}, "notes_on_the_results": {"notes": ["The rest of the states lies in shells that aren't named, such as most elements' outer s, or in no orbital, as between the atoms. At the conduction-band bottom it is so large that the named shells are a poor description. Most metals' empty p shells aren't projected on, so their neighbours' counts and shares take in part of that weight."]}, "run_times": {"this_property": ["Our DFT code, r²SCAN single point with density of states (8 atoms, 8×8×8 k-mesh, 17×17×17 k-mesh for the density of states): 13 s on 16 vCPUs (AMD EPYC)."]}}